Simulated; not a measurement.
{"formula": "K2Ga2As2O7", "space_group": "Imm2", "property": "spin–orbit splittings at the band edges", "method": {"name": "r²SCAN with spin–orbit coupling", "program": "dft", "known_error": "In our tests on 11 semiconductors with no atom heavier than tellurium, r²SCAN's split-off energies were typically 5% under the measured ones (in Carrier and Wei, arXiv:cond-mat/0403409), while its gaps are usually too narrow, and its spin splittings have had only one test against measurement (Sakano et al., arXiv:1205.3005)."}, "notes": ["The bands, and so the gap, were made self-consistent with spin–orbit coupling, with no atom moved.", "Coordinates of k are in the reciprocal axes of the conventional cell.", "The remaining notes are on the crystal's structure and ground state.", "The gap in r²SCAN is typically 20 to 30% too narrow, by our tests."], "structure": {"cell": {"a": 5.494, "b": 9.466, "c": 8.992}, "sites": [["K", "2a", 0, 0, 0], ["K", "2b", 0, 0.5, 0.1818], ["Ga", "4d", 0, 0.1698, 0.3979], ["As", "4d", 0, 0.2842, 0.7324], ["O", "2a", 0, 0, 0.3046], ["O", "4d", 0, 0.1474, 0.6004], ["O", "8e", 0.2406, 0.2156, 0.8436]], "relaxed_in": "r²SCAN", "starting_structure": "a calculated one, made by putting other elements into a structure from the Materials Project or the Crystallography Open Database and relaxing it with the learned potential PET-OMat"}, "values": {"r²SCAN_gap_without_the_coupling_eV": 3.91, "r²SCAN_gap_with_the_coupling_eV": 3.91, "valence_top_at": "near k = (0.43, 0, 0)", "conduction_bottom_at": "near k = (0.02, 0, 0.92)", "valence_spin_splitting_meV": 1, "conduction_spin_splitting_meV": 3, "conduction_spin_splitting_coefficient_α_eV_Å": 0.09}, "ground_state": {"method": "r²SCAN", "program": "dft", "energy_above_hull_meV_per_atom": 23, "magnetic_order": "none"}, "notes_on_the_results": {"notes": ["Without the coupling, neither edge is a threefold level that lies clear of the other bands, so no split-off energy is given.", "Spins at the valence edge: the band's two branches lie within 1 meV of each other. The edge is a valley away from the k-points at which time reversal makes them meet, so it has no linear coefficient.", "Spins at the conduction edge: the band's two branches lie 3.4 meV apart. The edge lies 0.061 Å⁻¹ from the zone-boundary point k = (0, 1, 0), where time reversal makes them meet, and under 1 meV lower than the band there. Near that point they part by 2αk, with a linear coefficient α of 0.09 eV Å along [1 0 0] and next to nothing across it. The edge was found in a direction in which α is under 0.05 eV Å. The spins keep mostly to one axis, along [0 1 0]. Their component along it makes up 98% of their squared length, with each direction of k weighted by its splitting squared. Rashba's pattern makes up 36% of the spins' squared length, with the same weights.", "The remaining notes are on the crystal's structure and ground state.", "The crystal lies 23 meV per atom above another structure of this formula, one built by analogy with a form of K₂Ga₂Sb₂O₇, in space group P-3m1."]}, "run_times": {"this_property": ["r²SCAN+SOC single point with band energies (13 atoms, 45 k-points, with a search for the band edges over many further k-points): 41 s on 16 vCPUs (Intel Xeon)."]}}